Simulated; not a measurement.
{"formula": "Tl2Zr3OF12", "space_group": "R-3m", "property": "surface energy and band edges", "of": {"face": "(1 0 -1 1)", "terminations": ["F (out of 3 F), with Zr at 0.34 Å, TlF2 at 0.53 Å, 2 F (out of 3 F) at 1.12 Å and Tl at 1.44 Å beneath it as cut", "F (out of 3 F), with Zr at 0.34 Å, 2 F (out of 3 F) at 1.12 Å and Tl at 1.44 Å beneath it as cut"]}, "method": {"name": "r²SCAN on a slab", "program": "dft"}, "notes": ["The cut isn't flat, but goes round some atoms.", "The slab's two sides differ, so its energy and stress are their means, and any pair of numbers is in the order of the terminations.", "The slab is bare and stoichiometric. A learned potential (PET-OMat) chose its cut.", "The values leave out spin–orbit coupling.", "The remaining notes are on the crystal's structure and ground state.", "The gap of a halide in r²SCAN is typically 25 to 35% too narrow, by our tests."], "caution": "Some of these results are doubtful; see the notes after them.", "values": {"mean_surface_energy_J_per_m2": null, "ionisation_energy_eV": null, "electron_affinity_eV": null}, "structure": {"cell": {"a": 7.742, "c": 29.855}, "sites": [["Tl", "3a", 0, 0, 0], ["Tl", "3b", 0, 0, 0.5], ["Tl", "6c", 0, 0, 0.1387], ["Zr", "18h", 0.1511, 0.8489, 0.2729], ["O", "6c", 0, 0, 0.2878], ["F", "18f", 0.3517, 0, 0], ["F", "18h", 0.1118, 0.8882, 0.5947], ["F", "18h", 0.1435, 0.8565, 0.2062], ["F", "18h", 0.1645, 0.8355, 0.9254]], "relaxed_in": "r²SCAN", "starting_structure": "a measured one from the Crystallography Open Database", "slab": {"atoms": 108, "thickness_A": 19.6, "surface_cell": {"a": 7.74, "b": 10.91, "gamma": 110.8}}}, "ground_state": {"method": "r²SCAN", "program": "dft", "energy_above_hull_meV_per_atom": 0, "magnetic_order": "none"}, "notes_on_the_results": {"notes": ["As cut, the slab has an electric field inside, from a polar cut or from charge that passes between its sides, and it wasn't relaxed. Another termination of this face needn't have one. Such a field tilts a slab's levels, and makes its energy depend on its thickness. So its figures are unreliable, and none is given as a value.", "The cut breaks 10.1 Tl–F (2.72 to 2.92 Å) and 7.6 Zr–F (2.15 to 2.16 Å) bonds per nm², besides 3.8 Tl–F (3.13 Å) contacts, for the two new faces together."], "on_the_method": {"known_error": "None applies, since it gives no value."}}, "run_times": {"this_property": ["The learned potential PET-OMat, first guess at the structure, which DFT may not use (36 atoms): 9 s on 4 vCPUs (AMD EPYC).", "The learned potential PET-OMat, screening and relaxations of candidate slabs, 5 runs: from 57 s (at most 128 atoms, 1 face) to 7.8 min (at most 200 atoms, 4 faces) on 16 vCPUs, summing to 21 min.", "r²SCAN relaxation in a fixed cell, 4 runs (6 k-points, cell with vacuum): from 73 s (108 atoms, 7 steps) to 7.0 min (180 atoms, 8 steps) on 16 vCPUs, summing to 12 min.", "r²SCAN single point, 19 runs: from 10 s (72 atoms, 4 k-points, cell with vacuum) to 4.7 min (108 atoms, 49 k-points, cell with vacuum) on 16 vCPUs, summing to 28 min.", "r²SCAN single point, 4 runs (36 atoms): from 21 s (3×3×3 k-mesh) to 69 s (30 k-points) on 4 vCPUs (Intel Xeon), summing to 3.0 min.", "r²SCAN single point with band energies, 2 runs (6 k-points, bands at 14 k-points, cell with vacuum): 2.1 min (108 atoms) and 5.7 min (180 atoms) on 16 vCPUs (Intel Xeon).", "r²SCAN single point with band energies (36 atoms, 16 k-points, bands at 1 k-point): 19 s on 4 vCPUs (Intel Xeon).", "HSE06 single point with band energies (36 atoms, 16 k-points, bands at 1 k-point): 20 s on 16 vCPUs (AMD EPYC).", "HSE06 single point, 2 runs (cell with vacuum): 72 s (72 atoms, 4 k-points) and 2.3 min (108 atoms, 2 k-points) on 16 vCPUs.", "Together these used 20 vCPU-hours.", "These runs were for 6 cuts of its faces together."]}}